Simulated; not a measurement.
{"material": "amorphous Ti₂₉Te₇₁ oxide", "family": "optical oxide films and glasses", "design": {"base": "Te", "second": "Ti", "second_percent": 29, "third": null, "third_percent": 0, "fourth": null, "fourth_percent": 0}, "nominal_atomic_percent": {"O": 66.67, "Te": 23.67, "Ti": 9.67}, "method": "The learned potential PET-MAD-S 1.6 cooled 6 melts of about 102 atoms (starting temperature 3000 to 3500 K) at 67 to 78 K/ps, with its pressure corrected to DFT's, to 45% of their starting temperature, and then to 300 K in a few ps. r²SCAN+rVV10 then relaxed each glass's atoms and volume at 0 K. Springs kept the hot anions from pairing. So fast a quench leaves more disorder than a real glass has, and the composition may really crystallise or unmix. VASP then calculated the cells in r²SCAN+rVV10 at one k-point, without spin. A cell counts as relaxed if no force is over 0.15 eV/Å. A learned potential proposes how the ions follow a strain or a field, and directions in which it slides are pinned. That can leave one cell's modulus a fifth too high. The moduli are Voigt's averages, an upper bound. Neighbours are counted within 1.32 times the cation's usual distance to its three nearest anions, and their means are over the cations. The mean bond length averages each kind of bond's median. The formation energy is from the elements' crystals and molecules, whose runs had their own cutoff and k-meshes, with no correction. The electrons' responses are plain r²SCAN's. The spectrum is of independent electrons on a finer mesh, with the empty bands raised by HSE06's shift. Tauc's line is fitted where α is 30,000 to 200,000 per cm, and no gap is given where it ends well below the cells' lowest transitions. The index is at 633 nm, from ε∞ in a finite field, with that spectrum's dispersion.", "check_against_measurements": {"summary": "Against measurements on dense films and bulk glasses of oxides and oxynitrides, this method's mean error, and its root-mean-square error in a change, were: density 1% low and 5% (45 cases); Young's modulus 18% low and 21% (29 cases); index 1% high and 3% (34 cases); dielectric constant κ 3% low and 37% (76 cases); Tauc gap 13% low and 23% (31 cases, and 1 with no value). Over amorphous materials of all sorts, they were 1% high and 2% for 50 bond lengths, and 1% high and 13% for 53 coordination numbers. No formation energy or thermal conductivity was compared.", "properties": {"density": {"bar": "met", "least_change_taken_as_resolved": "12%"}, "Young's modulus": {"bar": "missed, with an error in a change of 21% (23% among films), against a bar of 11% and 64% for predicting no change", "least_change_taken_as_resolved": "26%"}, "refractive index": {"bar": "missed, with an error in a change of 4.1% among films, against a bar of 3.5% and 19% for predicting no change", "least_change_taken_as_resolved": "7%"}, "dielectric constant κ": {"bar": "missed, with an error in a change of 37% (45% among films), against a bar of 15% and 90% for predicting no change", "least_change_taken_as_resolved": "57%"}, "Tauc gap": {"bar": "missed, with an error in a change of 23%, against a bar of 9% and 39% for predicting no change", "least_change_taken_as_resolved": "26%"}, "mean bond length": {"bar": "missed, with an error in a change of 2.7% among films, against a bar of 2% and 22% for predicting no change", "least_change_taken_as_resolved": "4%"}, "mean coordination number": {"bar": "missed, with an error in a change of 13% (15% among films), against a bar of 10% and 69% for predicting no change", "least_change_taken_as_resolved": "17%"}}}, "density_g_per_cm3": {"mean": 5.119, "standard_error": 0.049, "cells": 6}, "youngs_modulus_gpa": {"mean": 56.297, "standard_error": 2.615, "cells": 6}, "refractive_index": {"mean": 2.218, "standard_error": 0.017, "cells": 4}, "static_dielectric_constant": {"mean": 22.297, "standard_error": 1.548, "cells": 4}, "tauc_gap_ev": {"mean": 3.662, "standard_error": 0.047, "cells": 4}, "mean_coordination": {"mean": 4.419, "standard_error": 0.042, "cells": 6}, "mean_bond_length_angstrom": {"mean": 1.944, "standard_error": 0.004, "cells": 6}, "formation_energy_ev_per_atom": {"mean": -1.736, "standard_error": 0.006, "cells": 6}, "reuss_lower_bound_on_youngs_modulus_gpa": 48.94, "neighbours": {"O": {"Te": {"number": 1.411, "median_distance_angstrom": 1.951}, "Ti": {"number": 0.798, "median_distance_angstrom": 1.933}}, "Te": {"O": {"number": 3.979, "median_distance_angstrom": 1.951}}, "Ti": {"O": {"number": 5.492, "median_distance_angstrom": 1.933}}}, "spectrum": {"note": "Near and below the gap it includes the defect states that so fast a quench leaves.", "photon_energy_ev": [2.7, 3.2, 3.7, 4.2, 4.7, 5.2, 5.7, 6.2, 6.7], "epsilon_2": [0.0, 0.0, 0.023, 0.816, 2.383, 4.19, 5.303, 5.813, 5.783]}, "notes_on_the_results": {"remarks": ["HSE06's highest filled and lowest empty levels at Γ, which may be a defect's, lie 3.88, 3.56, 3.84, 3.85 eV apart in the cells. It puts the six levels on each side of the gap 1.00 eV further apart, on average, than r²SCAN does.", "Tauc's line is fitted to the cells' mean r²SCAN spectrum of independent electrons, raised by that much, where α is 30,000 to 200,000 cm⁻¹. α first reaches 10,000 cm⁻¹ at 3.90 eV and 100,000 cm⁻¹ at 4.40 eV.", "The cells' own indices are 2.175, 2.244, 2.245, 2.205, and those cells' mean density is 5.096 g/cm³."]}, "run_times": ["melt and quench on the learned potential PET-MAD-S 1.6 (with VASP's single points, to correct its pressure), 6 runs (99 to 102 atoms): 4,192 to 5,807 s each on 4 vCPUs (AMD EPYC, Intel Xeon).", "r²SCAN+rVV10 relaxation in VASP, 6 runs (99 to 102 atoms): 473 to 2,405 s each on 16 vCPUs (AMD EPYC, Intel Xeon).", "r²SCAN response to a field in VASP, 4 runs (99 to 102 atoms): 1,174 to 3,237 s each on 16 vCPUs (AMD EPYC, Intel Xeon).", "r²SCAN+rVV10 force constants in VASP, 4 runs (99 to 102 atoms): 736 to 1,078 s each on 16 vCPUs (AMD EPYC, Intel Xeon).", "r²SCAN+rVV10 elastic constants in VASP, 6 runs (99 to 102 atoms): 793 to 2,273 s each on 16 vCPUs (AMD EPYC, Intel Xeon).", "HSE06 levels in VASP, 4 runs (99 to 102 atoms): 252 to 518 s each on 16 vCPUs (AMD EPYC, Intel Xeon).", "r²SCAN optical spectrum in VASP, 4 runs (99 to 102 atoms): 744 to 1,891 s each on 16 vCPUs (AMD EPYC, Intel Xeon)."]}